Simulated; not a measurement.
{"subject": "Si₃Ge with Te on 0.694% of the Si sites (2.5×10²⁰ cm⁻³)", "series": ["Dopants on 0.694% of the Si sites of Si₃Ge (2.5×10²⁰ cm⁻³)", "Te on Si in Si₃Ge"], "host": {"name": "Si₃Ge", "space_group": "P-4m2", "conventional_vectors_ang": {"a": [0.0, -3.886, 0.0], "b": [3.886, 0.0, 0.0], "c": [0.0, 0.0, 5.493]}, "about": "Its lattice was relaxed beforehand in our DFT code, with r²SCAN. It's an ordered model of an alloy whose real crystals are usually disordered.", "conduction_edge_at": "M", "valence_edge_at": "Γ"}, "cell": {"about": "One neutral dopant in a periodic cell with the undoped lattice, so the dopants form an ordered array, all of them substitutional, with no pairs, clusters or compensating defects. It doesn't show whether so much can be dissolved, or how much of it would be active in a real sample. In particular, one neutral dopant can't form a negative DX centre by taking another's electron.", "formula": "Ge48Si143Te", "nearest_dopants_apart_ang": 15.5, "vectors_ang": [[15.542, 0.0, 0.0], [0.0, 15.542, 0.0], [0.0, 0.0, 16.478]]}, "structure": {"method": "r²SCAN in VASP 6.6.1 (our patched build), on a k-mesh of 3×3×3, through Γ, with our own optimiser. PBEsol first relaxed 12 starts with no symmetry in a cell of 64 atoms: the dopant on each of the 2 distinct sites, and on the best one or two, with its neighbours moved out or in, with a bond broken in either of two ways, and shaken. r²SCAN then relaxed the lowest few there, each with the symmetry that it nearly had, and the best once more with no symmetry and a bond stretched. The lowest, and up to three others that might be lower at this concentration, were then relaxed in this cell. A form with less symmetry is taken only if it's lower by about 0.03 eV. In r²SCAN, a dopant whose valence differs from the replaced atom's began with a moment, and unless one is given lost it, or was lower without it. A hybrid's own relaxation, which wasn't run, might trap a carrier that this leaves free.", "known_error": "The search can miss a lower form for a dopant with two or more spare electrons. ", "site": "Si 2g, beside 2 Si and 2 Ge", "point_group": "mm2", "keeps_the_site's_symmetry": true, "dopant's_move_ang": 0.0, "bonds_ang": ["Si 2.648", "Si 2.648", "Ge 2.722", "Ge 2.722"], "the_replaced_atom's_bonds_ang": ["Si 2.362", "Si 2.362", "Ge 2.396", "Ge 2.396"], "atoms_near_the_dopant_ang": ["Te 0.000 0.000 0.000", "Si 2.179 0.000 1.505", "Si -2.179 0.000 1.505", "Ge 0.000 -2.209 -1.591", "Ge 0.000 2.209 -1.591", "Si 1.959 -1.982 2.725", "Si 1.959 1.982 2.725", "Si -1.959 -1.982 2.725", "Si -1.959 1.982 2.725", "Si 3.940 0.000 -0.022", "Si -3.940 0.000 -0.022", "Si 0.000 3.941 0.031", "Si 0.000 -3.942 0.031", "Si 1.996 -1.955 -2.856", "Si 1.996 1.955 -2.856", "Si -1.996 -1.955 -2.856", "Si -1.996 1.955 -2.856"], "other_forms": [{"energy_over_it_eV": 0.22, "site": "Si 1c, beside 4 Si", "point_group": "-42m", "keeps_the_site's_symmetry": true, "dopant's_move_ang": 0.0, "bonds_ang": ["Si 2.655", "Si 2.655", "Si 2.655", "Si 2.655"]}], "notes": ["Another site or form lies close, and the other methods might prefer it."]}, "lattice_strain": {"no_result": "It's left out, as this cell's k-mesh is too coarse. "}, "bands": {"method": "Each method is a self-consistent run in VASP 6.6.1 (our patched build) on the structure above, with a Gaussian smearing of 0.08 eV and no spin–orbit coupling. Our own script unfolds its orbitals by projecting them on the host's Bloch states. A doped cell's band edge is where most of the weight of the host's edge state has gone, so the dopant's own states may lie in the gap beyond it. Where the dopant splits degenerate states, an edge or valley is the mean of those that fold onto one k-point of the cell. Changes are from the same cell with no dopant, and an edge's own shift is against the mean potential at the cores of the host's atoms beyond the dopant's neighbours. A share on an atom is that of the weight within all the atoms' spheres. Carriers count as free where over half of their orbital (or 35%, if that gives a whole number of them) lies on the host's few states nearest the edge, or nearly all on its nearest dozen, and the edge itself holds some. Two filled orbitals that share one such state evenly count as one. The plane waves reach 330 eV, with the PAW files Ge_GW, Si_GW and Te_GW.", "known_error": "Which of a dopant's carriers are bound, and its own levels, weren't checked against measurements, and one dopant in a cell can't be a mixture of charge states. Mo on 6.25% of In₂O₃'s In sites has no free electrons here in HSE06, though measured Mo-doped films have 2 to 5×10²⁰ cm⁻³. In our tests on F in ZnO and Al in Si, a cutoff of 620 eV with finer grids moved the meta-GGAs' change of gap, Fermi level and mass by at most 1%. For Al in 54 atoms of Si, a finer k-mesh moved HSE06's by 3%, 1% and under 1%. The array's shape matters. For 147 dopants in two shapes of cell, scaled to one concentration, r²SCAN's change of gap differed by a median of 0.012 eV (28% of it), and for one in ten by over 0.04 eV, or more than its own size.", "r²SCAN, a meta-GGA": {"k_mesh": "3×3×3, through Γ", "spin": "It was started with a moment, and lost it.", "outcome": "The dopant mixes so strongly with the host's conduction band that its electrons are neither clearly free nor clearly bound, so they are given no number, Fermi level or mass.", "undoped_gap_eV": 0.553, "gap_change_eV": -0.019, "conduction_edge": {"shift_eV": -0.043, "weight_kept_percent": 98, "on_the_dopant_percent": 1.8}, "valence_edge": {"shift_eV": -0.024, "weight_kept_percent": 98, "on_the_dopant_percent": 0.6}, "next_valleys": [{"band": "conduction", "at": "0.33 of the way from Γ to Z", "from_the_edge_when_undoped_eV": 0.189, "change_eV": -0.053}], "notes": ["It may also have a state with a moment, as another method does. Their energies weren't compared."]}, "TASK, a meta-GGA made for band gaps": {"k_mesh": "3×3×3, through Γ", "spin": "It was started with a moment, and lost it.", "outcome": "The dopant mixes so strongly with the host's conduction band that its electrons are neither clearly free nor clearly bound, so they are given no number, Fermi level or mass.", "undoped_gap_eV": 0.756, "gap_change_eV": -0.03, "conduction_edge": {"shift_eV": -0.056, "weight_kept_percent": 98, "on_the_dopant_percent": 1.9}, "valence_edge": {"shift_eV": -0.026, "weight_kept_percent": 98, "on_the_dopant_percent": 0.6}, "next_valleys": [{"band": "conduction", "at": "0.33 of the way from Γ to Z", "from_the_edge_when_undoped_eV": 0.254, "change_eV": 0.049}], "notes": ["It may also have a state with a moment, as another method does. Their energies weren't compared."]}, "LAK, a meta-GGA made for gaps and bonding": {"k_mesh": "3×3×3, through Γ", "spin": "It was started with a moment, and the array's moments are all parallel. An edge's level is the two spins' mean.", "outcome": "The dopant mixes so strongly with the host's conduction band that its electrons are neither clearly free nor clearly bound, so they are given no number, Fermi level or mass.", "moment_bohr_magnetons": {"in_the_dopant's_sphere": 0.01, "in_its_neighbours'": 0.16}, "undoped_gap_eV": 0.929, "gap_change_eV": -0.025, "conduction_edge": {"shift_eV": -0.047, "weight_kept_percent": 98, "on_the_dopant_percent": 2.4, "minority_spin_over_majority_eV": 0.008}, "valence_edge": {"shift_eV": -0.023, "weight_kept_percent": 98, "on_the_dopant_percent": 0.6, "minority_spin_over_majority_eV": 0.001}, "next_valleys": [{"band": "conduction", "at": "0.33 of the way from Γ to Z", "from_the_edge_when_undoped_eV": 0.156, "change_eV": 0.002}], "conduction_band_at_the_level_that_one_electron_for_each_dopant_would_reach": {"slope_over_the_undoped_band's": 0.94, "at_each_pair_of_k_points": [0.97, 0.92], "with_only_the_seven_nearest_put_down_to_the_array": 0.9, "with_the_array's_own_slowing": 0.84, "weight_kept_percent": 74, "on_the_dopant_percent": 5.9, "mostly_in_its_shell": "s", "on_the_replaced_atom_when_undoped_percent": 0.5}}, "no_result": {"HSE06": "It wasn't run in this cell."}}, "run_times": ["PBEsol relaxation of a doped cell in VASP, 12 runs (64 atoms): 168 to 737 s each on 8 vCPUs (AMD EPYC, Intel Xeon).", "r²SCAN relaxation of a doped cell in VASP, 7 runs (64 to 192 atoms): 515 to 3,783 s each on 32 vCPUs (AMD EPYC, Intel Xeon).", "r²SCAN relaxation of a doped cell in VASP (64 atoms): 550 s on 16 vCPUs (AMD EPYC).", "r²SCAN bands of the doped cell in VASP, 2 runs (192 atoms): 2,386 to 4,227 s each on 32 vCPUs (AMD EPYC, Intel Xeon).", "r²SCAN bands of the undoped cell in VASP (192 atoms): 1,742 s on 32 vCPUs (Intel Xeon).", "r²SCAN bands of the undoped cell with carriers in a uniform background in VASP (192 atoms): 1,952 s on 32 vCPUs (AMD EPYC).", "TASK bands of the doped cell in VASP (192 atoms): 4,307 s on 32 vCPUs (Intel Xeon).", "TASK bands of the undoped cell in VASP (192 atoms): 1,748 s on 32 vCPUs (AMD EPYC).", "TASK bands of the undoped cell with carriers in a uniform background in VASP (192 atoms): 1,614 s on 32 vCPUs (AMD EPYC).", "LAK bands of the doped cell in VASP (192 atoms): 4,843 s on 32 vCPUs (AMD EPYC).", "LAK bands of the undoped cell in VASP (192 atoms): 1,944 s on 32 vCPUs (AMD EPYC).", "LAK bands of the undoped cell with carriers in a uniform background in VASP (192 atoms): 1,388 s on 32 vCPUs (Intel Xeon).", "r²SCAN stress of the doped cell in VASP (192 atoms): 7,110 s on 32 vCPUs (AMD EPYC).", "r²SCAN stress of the undoped cell in VASP (192 atoms): 2,603 s on 32 vCPUs (AMD EPYC)."]}